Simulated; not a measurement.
{"what": "Modifying a surface, as before an etch: added O, on bare Ru(0001)", "coverage": "9 O atoms in the cell, which is 11.9 per nm², or 3/4 for each (1×1) cell of the unreconstructed face", "series": "The coverage changes, through 1, 3, 4, 6, 9, 12 and 18 in the cell.", "method": "Plane-wave PAW DFT in our DFT code, with a smooth cutoff centred on 570 eV, a shifted 4×4 mesh, a dipole correction, and Gaussian smearing of 0.2 eV, extrapolated to zero. Slabs and gases were relaxed in r²SCAN+rVV10. RPBE and rev-vdW-DF2 are single points on the r²SCAN+rVV10 structures and lattice, and of those only rev-vdW-DF2 has dispersion. The cell keeps the untreated lattice, so a modified layer can be strained. Energies have no zero-point, thermal or spin–orbit terms, and none is a barrier. Each slab's energy had a search for lower electronic states, spin-polarised ones included. Each gas is the lowest of a few shapes, in each functional's own lowest spin, which needn't be the measured ground state.", "starting_surface": "Ru₆₀, over 75.6 Å². The slab was cut from the bulk crystal, with 5 atomic layers. The lowest 2 are held at the bulk's places.", "search": "Basin hopping with short anneals, on the learned potentials PET-MAD-XS and PET-MAD-S (1.6), which have no spin, tried 13,062 structures, with the added atoms on the surface, in its bonds and beneath it. The lowest structures with other added elements were also tried here, first on a learned potential. The surface's own atoms could move, but none was added or lost. A structure didn't count if a molecule had come off, if two like added atoms had bonded, if one lay among the held atoms, or if it stood over 6 Å above the starting top. DFT calculated 16 of them and relaxed 5, with PET-MAD-S choosing the optimiser's steps. DFT ranked them without spin, apart from the few that had a search for lower states. The lowest in this cell needn't be the real surface's form, nor one that it can reach.", "known_errors": "This kind's check against measurements passed for structures, and missed for energies and levels. In r²SCAN+rVV10, 25 bond lengths of adatoms on metals, Si and Ge were off by a mean 1.3% (0.03 Å), and the commonest site was right in all 30 layers, though for I on Ni(100) the lowest structure was a rebuilt one, and not the measured overlayer. It overbound H, O, Cl and I on metals by a mean 12% of the bond to the free atom (0.41 eV in 14 cases, against a mark of 8%), and by 28% in the four with a halogen. On those 14, rev-vdW-DF2 erred by 12% and RPBE by 5%. They take the lowest calculated coverage, which can be below the measured one. In r²SCAN+rVV10, eight changes of a work function, ionisation energy or electron affinity were off by a mean 38% (0.51 eV, against a mark of 25%), and 11 of 12 measured signs were right. The largest error was 87% (2.6 eV), for O on diamond, where the search found a rebuilt layer that the real surface needn't have. Against nine measured enthalpies of reactions among main-group gases, the bare electronic energies were off by a mean 2% (0.16 eV) in r²SCAN+rVV10, 8% in RPBE, 5% in rev-vdW-DF2 and 2% in HSE06. Against four of tungsten's fluorides, which also lack spin–orbit coupling, r²SCAN+rVV10 overbound by a mean 7% (0.9 eV). Removal energies haven't been checked against measurements, and aren't etch rates. They can jump by several eV between coverages, with how well the hole heals. Of about 1,600 whose remaining atoms another calculation also reached, a fifth were over 10% lower with the rest in its lowest known form. RPBE's removal energies can be far below the others'. In one test each on Si, TiN and HfO₂, relaxing the slabs in RPBE at its own volume raised them by 1, 5 and 19% (up to 0.65 eV), which closed under a fifth of that difference. A second search, twice as hard and from another seed, ended over 0.05 eV a cell above or below the first in 3 of 78 plain overlayers, and in 33 of 76 rebuilt layers. Those 33 differed by a median 3% of the mean reaction energy (0.04 eV), and four by over 10%. On the same structures and one k-point, VASP differed from our DFT code by a mean 0.7% in both 173 reaction energies (0.01 eV) and 100 removal energies (0.03 eV). We relaxed two coverages of N on this face again in r²SCAN+rVV10, on a slab with two more free layers. That raised their mean energies from N₂ by 7 and 18% (0.10 and 0.03 eV), and moved their changes of the work function by under 10%.", "lowest_structure_in_r²SCAN+rVV10": "The added atoms lie on the surface, and break none of its back bonds.", "reaction_energies_eV (negative is downhill)": [{"reaction": "1/2 O₂(g) → O(surface)", "mean_from_the_starting_surface": {"r²SCAN+rVV10": -2.69, "RPBE": -2.04, "rev-vdW-DF2": -2.57}, "methods_on_its_sign": "they agree", "mean_from_6_to_9_in_the_cell": {"r²SCAN+rVV10": -2.21, "RPBE": -1.55, "rev-vdW-DF2": -2.1}}, {"reaction": "O(g) → O(surface)", "mean_from_the_starting_surface": {"r²SCAN+rVV10": -5.52, "RPBE": -4.93, "rev-vdW-DF2": -5.66}, "methods_on_its_sign": "they agree"}, {"reaction": "H₂O(g) → O(surface) + H₂(g)", "mean_from_the_starting_surface": {"r²SCAN+rVV10": -0.2, "RPBE": 0.32, "rev-vdW-DF2": -0.15}, "methods_on_its_sign": "they disagree, though the two with dispersion agree"}], "taking_off_an_atom": {"about": "The energy to take one atom of the surface into the gas, alone or with ligands from within 5 Å. PET-MAD-S ranked up to 12 unlike atoms that have enough within that reach, mostly with only their own and the nearest others, and DFT relaxed what the easiest of those left behind. That had no further search, so each value is an upper bound on its reaction's energy in this cell. A lone atom was taken from a modified site. Bonds and moves are net changes, since a like atom can drop into the hole. Only these products were tried.", "from_this_surface": [{"leaves_as": "Ru(g)", "its_unpaired_electrons_in_r²SCAN+rVV10": 4, "energy_eV": {"r²SCAN+rVV10": 8.48, "RPBE": 7.25, "rev-vdW-DF2": 8.76}, "methods_on_the_sign": "they agree", "bonds_cut": {"Ru–Ru": 9, "Ru–O": 2}, "atoms_tried": 2, "largest_move_of_the_rest_Å": 0.13}, {"leaves_as": "RuO₃(g)", "its_unpaired_electrons_in_r²SCAN+rVV10": 0, "energy_eV": {"r²SCAN+rVV10": 7.88, "RPBE": 4.68, "rev-vdW-DF2": 6.91}, "methods_on_the_sign": "they agree", "bonds_cut": {"Ru–Ru": 9, "Ru–O": 7}, "its_ligands": "It had 2 of its 3 ligands, and took 1 from other atoms.", "atoms_tried": 2, "largest_move_of_the_rest_Å": 0.22, "with_the_rest_in_its_lowest_known_form": {"about": "Another calculation reached a lower structure of the remaining atoms, by taking Ru off the surface with added O (6 in the cell). Getting there from this one may take several hops, which weren't calculated.", "energy_eV": {"r²SCAN+rVV10": 7.28, "RPBE": 4.06, "rev-vdW-DF2": 6.35}}}, {"leaves_as": "RuO₄(g)", "its_unpaired_electrons_in_r²SCAN+rVV10": 0, "energy_eV": {"r²SCAN+rVV10": 8.62, "RPBE": 4.91, "rev-vdW-DF2": 7.47}, "methods_on_the_sign": "they agree", "bonds_cut": {"Ru–O": 10, "Ru–Ru": 9}, "its_ligands": "It had 2 of its 4 ligands, and took 2 from other atoms.", "atoms_tried": 2, "largest_move_of_the_rest_Å": 0.21}], "from_the_starting_surface": [{"leaves_as": "Ru(g)", "its_unpaired_electrons_in_r²SCAN+rVV10": 4, "energy_eV": {"r²SCAN+rVV10": 8.33, "RPBE": 7.4, "rev-vdW-DF2": 8.71}, "methods_on_the_sign": "they agree", "bonds_cut": {"Ru–Ru": 9}, "atoms_tried": 1, "largest_move_of_the_rest_Å": 0.05}]}, "the_modified_layer": {"about": "All in r²SCAN+rVV10, as means over each group. For the surface's own atoms, two numbers are the values before and after the modification. Bonds are judged by distance. A back bond joins two of the starting surface's atoms, other than H and terminal groups, and counts as broken once it's 25% longer or another atom has gone into it. ICOHP (more negative for a stronger covalent bond, and not a bond energy) and the bond order ICOBI come from our DFT code's own, still provisional projection, and compare only between bonds of the same elements. Bader's charges are left out where their basins are in doubt. Löwdin's depend on the projection, and show only trends.", "added_atoms": [{"atoms": "9 O, bonded to 3 Ru, in an hcp hollow", "height_over_those_Å": 1.21, "Bader_charge_e": -0.8, "Löwdin_charge_e": -0.56, "O–Ru": {"length_Å": 1.978, "ICOHP_eV": -3.54, "ICOBI": 0.49}}], "lowest_and_highest_added_atom_over_the_starting_top_Å": [1.3, 1.3], "mean_distance_to_the_nearest_like_added_atom_Å": {"O": 2.68}, "the_surface's_atoms": [{"atoms": "9 Ru, bonded to 2 O of the added atoms", "rise_Å": 0.09, "Bader_charge_e": [-0.06, 0.52], "change_of_Löwdin_charge_e": 0.42, "back_bonds_an_atom": {"before": 9.0, "kept": 9.0}, "kept_back_bonds": {"to": "Ru", "length_Å": [2.656, 2.68], "ICOHP_eV": [-1.57, -1.3], "ICOBI": [0.358, 0.286]}}, {"atoms": "3 Ru, bonded to 3 O of the added atoms", "rise_Å": 0.11, "Bader_charge_e": [-0.06, 0.78], "change_of_Löwdin_charge_e": 0.64, "back_bonds_an_atom": {"before": 9.0, "kept": 9.0}, "kept_back_bonds": {"to": "Ru", "length_Å": [2.656, 2.692], "ICOHP_eV": [-1.57, -1.23], "ICOBI": [0.358, 0.266]}}], "broken_back_bonds_in_the_cell": 0}, "levels_eV": {"work_function_before_and_after": {"r²SCAN+rVV10": [5.08, 6.37], "RPBE": [4.8, 5.95], "rev-vdW-DF2": [5.23, 6.38]}, "its_change": {"r²SCAN+rVV10": 1.29, "RPBE": 1.15, "rev-vdW-DF2": 1.14}}, "other_structures": {"others_that_r²SCAN+rVV10_relaxed_to_within_0.01_to_0.2_eV_a_cell": 0, "some_with_other_sites_or_bonds (which needn't be the next lowest)": [{"r²SCAN+rVV10_energy_above_this_one_eV_a_cell": 1.28, "added_atoms": "9 O bonded to 3 Ru. Broken bonds of the surface's own: 21. New ones: 20."}]}, "structure": {"about": "Relaxed in r²SCAN+rVV10, in Cartesian Å, and without its 36 deepest atoms.", "cell": [[9.343, 0.0, 0.0], [-4.671, 8.091, 0.0], [0.0, 0.0, 28.0]], "added": ["O -0.77 4.04 11.75", "O 3.90 6.73 11.75", "O 3.90 1.34 11.75", "O 3.90 4.06 11.75", "O 6.22 0.00 11.75", "O -0.77 6.75 11.75", "O 1.54 2.70 11.75", "O -0.77 1.36 11.75", "O 6.22 5.39 11.75"], "others": ["Ru -1.56 5.39 10.56", "Ru 3.11 2.70 10.56", "Ru 7.79 0.00 10.56", "Ru 0.79 4.07 10.53", "Ru 5.46 1.37 10.53", "Ru -3.88 6.77 10.53", "Ru 3.09 5.39 10.53", "Ru 7.76 2.70 10.53", "Ru 3.09 0.00 10.53", "Ru 0.79 6.72 10.53", "Ru 5.46 4.02 10.53", "Ru 0.79 1.32 10.53", "Ru 1.56 5.39 8.42", "Ru 6.23 2.70 8.42", "Ru -3.11 8.09 8.42", "Ru -0.78 4.05 8.38", "Ru 3.89 6.74 8.38", "Ru 3.89 1.35 8.38", "Ru 3.89 4.05 8.38", "Ru -0.78 6.74 8.38", "Ru 8.56 1.35 8.38", "Ru 6.23 0.00 8.38", "Ru 1.56 2.70 8.38", "Ru -3.11 5.40 8.38"]}, "run_times": ["r²SCAN+rVV10 relaxation of the starting surface in our DFT code, with other functionals' single points (60 atoms): 1,466 s on 16 vCPUs (AMD EPYC).", "r²SCAN+rVV10 relaxations of a gas in our DFT code, with other functionals' single points, 7 runs (1 to 5 atoms): 29 to 1,510 s each on 8 vCPUs (AMD EPYC).", "relaxations with the treatment undone, on the learned potential PET-MAD-S (1.6): 29 s on 32 vCPUs (AMD EPYC).", "r²SCAN+rVV10 relaxations of the surfaces that products leave behind, in our DFT code, with other functionals' single points, 2 runs (59 to 65 atoms): 719 to 3,714 s each on 32 vCPUs (AMD EPYC).", "basin hopping on the learned potentials PET-MAD-XS and PET-MAD-S (1.6), 2 runs (69 atoms): 786 to 1,284 s each on 16 vCPUs (AMD EPYC, Intel Xeon).", "r²SCAN+rVV10 relaxations of a coverage's candidates in our DFT code, with other functionals' single points (69 atoms): 3,731 s on 32 vCPUs (AMD EPYC).", "relaxations with a learned potential, and not DFT (69 atoms): 1 s on one shared H100."]}